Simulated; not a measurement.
{"formula": "CrMn5Co2", "space_group": "I4/mmm", "property": "magnetocrystalline anisotropy and orbital moments", "method": {"name": "r²SCAN with spin–orbit coupling, in the projected form, by second variation, summed by tetrahedra, without the spins' canting", "program": "dft", "known_error": "On 20 ferromagnetic metals in our tests, given their measured structures and orders, it had the measured easy direction for 16 and the anisotropy constant within a factor of two for 10, but another order can reverse its sign. r²SCAN has no unique form for spins that can tilt. On 60 random magnets with small cells, in the DFT code but with smearing, older PAW data and coarser k-meshes, the spin–orbit part in its multicollinear form, which we trust less, differed from the projected form's by a median of 21%, and had the other sign for 6."}, "notes": ["These values belong to the calculated collinear order, which may well not be the real one, and another order would have others.", "The anisotropy field is 2K/M, the magnetic hardness is √(K/μ₀M²), and the bound on the energy product is for a coercivity as large as that field.", "The anisotropy is for 0 K, and includes the dipolar energy. We haven't tested the orbital moments against measurements.", "The remaining notes are on the crystal's structure and ground state.", "r²SCAN puts the magnetic metals Cr, Fe and Co too low in energy beside many of their compounds, so one that has been made can seem unstable, most of all where that element is among its competing phases.", "r²SCAN can give a metal moments that are too large, or that the real one lacks, and can choose the wrong order.", "r²SCAN's large moments on Mn made several metals' volumes over 5% too large in our tests."], "structure": {"cell": {"a": 5.705, "c": 6.292}, "sites": [["Cr", "2a", 0, 0, 0], ["Mn", "2b", 0, 0, 0.5], ["Mn", "8f", 0.25, 0.25, 0.25], ["Co", "4c", 0, 0.5, 0]], "relaxed_in": "r²SCAN", "starting_structure": "a calculated one from the Alexandria database"}, "values": {"anisotropy_constant_MJ_per_m3": 0.77, "anisotropy_energy_meV_per_magnetic_atom": 0.062, "easy_axis": "c", "direction_is_clear_of_the_k_point_error": true, "anisotropy_field_T": 1.8, "magnetic_hardness_parameter": 0.94, "bound_on_the_energy_product_kJ_per_m3": 219, "spin_magnetisation_T": 1.05, "orbital_moments_μB": {"spins along c": {"Cr": -0.011, "Mn1": 0.009, "Mn2": 0.012, "Co": 0.049}, "spins along a": {"Cr": -0.014, "Mn1": 0.009, "Mn2": 0.011, "Co": 0.049}}}, "ground_state": {"method": "r²SCAN", "program": "dft", "energy_above_hull_meV_per_atom": 39, "magnetic_order": "ferrimagnetic"}, "notes_on_the_results": {"notes": ["In the calculated order, spins are opposed in all of the Cr–Mn2 pairs at 2.56 Å and in all of the Mn1–Mn2 pairs at 2.56 Å. An element's sites are numbered as they come in the structure. The real crystal's pattern can be another.", "Spin–orbit coupling is added to the collinear state by second variation. In r²SCAN the spin moments within atomic spheres are Cr −3.06, Mn1 −3.63, Mn2 3.37, Co 1.51 μB. The magnetic atoms are taken to be those of Cr, Mn1, Mn2 and Co.", "The easy axis is c. Spins at right angles to it, along a, cost 0.062 meV per magnetic atom more, so K = 0.77 MJ/m³, to within about 0.01 from the k-points and how they are summed.", "In meV per magnetic atom, the energy along a less that along c is made of +0.057 from spin–orbit coupling in second variation with smearing, +0.001 from removing the smearing and +0.004 from the dipolar fields between the atoms (without a sample's shape). Half the change in each element's spin–orbit energy is Cr +0.008, Mn +0.023, Co +0.025. That splits what two elements cause together equally between them, and would add up to the first part if second order were exact.", "Orbital moments are means over a site's atoms, projected on orthogonalised (Löwdin) atomic orbitals, in second variation, and positive where parallel to the atom's spin.", "The dipolar part is summed over the spin density of the run without spin–orbit coupling. It leaves out each atom's field on itself, taking an atom to be all the points that lie nearest to it. With touching spheres as the atoms, it would be +0.003 meV per magnetic atom, in place of +0.004.", "In its projected form, r²SCAN sees the spin density only along the direction that is being tested, so a tilt of the spins away from that direction has no exchange field. Symmetry lets the spins cant when they lie along some of these directions. The projected form leaves out the energy of that canting, which can exceed the whole anisotropy, and reverse its sign.", "The finest k-mesh has 3,456 points. The directions' energies are summed on it by tetrahedra, which have no smearing but converge more slowly with the k-mesh. The density, the spin and orbital moments and the elements' shares have a Gaussian smearing of 0.1 eV. The PAW data and the cutoff, of 561 eV, are the defaults of the DFT code."]}, "run_times": {"this_property": ["r²SCAN single point (8 atoms, 432 k-points, spin-polarised): 21 s on 4 vCPUs (Intel Xeon).", "NumPy and SciPy, dipolar sum over the spin density: 4 s on 4 vCPUs (Intel Xeon).", "r²SCAN single point with force-theorem magnetic anisotropy, continued from the converged state (8 atoms, 432 k-points, 3,456-point k-mesh for the non-self-consistent bands, spin-polarised): 3.6 min on 4 vCPUs (Intel Xeon).", "Together these used 16 vCPU-minutes."]}}